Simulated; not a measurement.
{"formula": "C16H15NO3S2", "space_group": "P-1", "property": "point defect", "of": {"defect": "C vacancy", "site": ["C", "2i", 0.0838, 0.7071, 0.5193]}, "method": {"name": "HSE06 supercell at one k-point, with the atoms held where r²SCAN+rVV10 left them after a search in PBEsol, and corrected for its size", "program": "VASP 6.6.1, with our DFT code for the band gap and the permittivities, and pydefect 0.10.1 for the correction"}, "notes": ["VASP then ran HSE06 on one of the defect's structures and on the perfect cell, with the atoms held. Those are the states that were stable in r²SCAN or might become so, and the hybrid hasn't tested any other charge. The valence-band top is the perfect cell's highest level, moved by r²SCAN's step from its k-point to the true top, and the gap of 3.3 eV is HSE06's by our DFT code.", "Only the nearest neighbours are listed, so longer bonds may be left out.", "The remaining notes are on the crystal's structure and ground state.", "In a crystal of molecules, the gap in r²SCAN+rVV10 was typically 35 to 45% narrower than by G₀W₀ in our tests."], "caution": "Some of these results are doubtful; see the notes after them.", "values": {"host_band_gap_eV": 3.35, "stable_charges": [0], "transition_levels": []}, "structure": {"cell": {"a": 8.601, "b": 9.143, "c": 11.012, "alpha": 105.73, "beta": 92.1, "gamma": 111.53}, "sites": [["C", "2i", 0.0003, 0.1429, 0.1367], ["C", "2i", 0.077, 0.3285, 0.5622], ["C", "2i", 0.0824, 0.3418, 0.6922], ["C", "2i", 0.0838, 0.7071, 0.5193], ["C", "2i", 0.154, 0.9687, 0.852], ["C", "2i", 0.1641, 0.1563, 0.1818], ["C", "2i", 0.2247, 0.3454, 0.5083], ["C", "2i", 0.2303, 0.3688, 0.766], ["C", "2i", 0.2428, 0.8203, 0.9587], ["C", "2i", 0.292, 0.9473, 0.9064], ["C", "2i", 0.3254, 0.2574, 0.1756], ["C", "2i", 0.3409, 0.0897, 0.2846], ["C", "2i", 0.3729, 0.37, 0.5802], ["C", "2i", 0.3746, 0.3807, 0.7087], ["C", "2i", 0.3797, -0.0052, 0.3613], ["C", "2i", 0.439, 0.2148, 0.2423], ["H", "2i", 0.0302, 0.6673, 0.2639], ["H", "2i", 0.0587, 0.6507, 0.5959], ["H", "2i", 0.1484, 0.8405, 0.5656], ["H", "2i", 0.165, 0.0624, 0.8064], ["H", "2i", 0.1698, 0.665, 0.4632], ["H", "2i", 0.2237, 0.3407, 0.4088], ["H", "2i", 0.2329, 0.3802, 0.8669], ["H", "2i", 0.3196, 0.7756, 0.0062], ["H", "2i", 0.323, 0.8621, 0.3128], ["H", "2i", 0.3328, 0.0176, 0.4528], ["H", "2i", 0.4288, 0.361, 0.0362], ["H", "2i", 0.4227, 0.0219, 0.9059], ["H", "2i", 0.4247, 0.7314, 0.7442], ["H", "2i", 0.4867, 0.3813, 0.5378], ["H", "2i", 0.4837, 0.967, 0.6197], ["O", "2i", 0.1734, 0.0529, 0.2481], ["O", "2i", 0.313, 0.5892, 0.2827], ["O", "2i", 0.4665, 0.6643, 0.1068], ["N", "2i", 0.3635, 0.3777, 0.1113], ["S", "2i", 0.0274, 0.7259, 0.9417], ["S", "2i", 0.433, 0.5728, 0.1983]], "relaxed_in": "r²SCAN+rVV10", "starting_structure": "a measured one from the Crystallography Open Database"}, "ground_state": {"method": "r²SCAN+rVV10", "program": "our DFT code", "energy_above_hull_meV_per_atom": 228, "magnetic_order": "none"}, "notes_on_the_results": {"notes": ["Charges from +2 to −2 were calculated, in a supercell of 74 atoms whose images lie 8.6 Å apart. There, at one mean-value k-point, away from Γ, VASP relaxed 16 defect structures with PBEsol, and then, with r²SCAN+rVV10, the best at each charge that the defect held. A relaxation stops, often at its first step in the second functional, once it is predicted to gain under 4 meV more in the first or 8 meV in the second, and that gain is counted. One that runs out of steps may have up to 50 meV left. The size correction (after Kumagai and Oba) uses a static permittivity of 2.7 to 3.9 by axis. Of three sites it is on the one that is lowest at a charge of 0, by 0.38 and 2.20 eV in PBEsol. Its other charges were started only there, and on another site its levels may differ. Of the 16 sites that C has, only three were calculated.", "The defect is neutral at every Fermi level, with no level found in the gap. No positive state was found to be stable in the gap. No negative state was found to be stable in the gap.", "Counting from the valence-band top, the study from r²SCAN+rVV10's energies, in the same gap, has no level in the gap.", "At a charge of 0, one H atom nearby moves 1.9 Å, into the empty site, and then has 1 H at 0.76 Å, while 2 other H atoms move 1.0 Å, and 4 atoms have between them formed 1 H–H bond of 0.76 Å and 1 C–H bond of 1.09 Å.", "HSE06 often makes so wide a gap too narrow, by a few tenths of an eV or, in the widest, by over 2 eV, so levels may lie further from one edge or both than is given, and one just inside the true gap may be missed.", "The remaining notes are on the crystal's structure and ground state.", "Its volume ends 7% smaller than in the measured structure from which it began. The calculation leaves out thermal and zero-point expansion."], "on_the_method": {"known_error": "This sort of defect wasn't checked systematically, but donors' levels deeper than 0.1 eV were 0.3 eV from measured ones on average, and anion vacancies' 0.5 eV."}}, "run_times": {"this_property": ["Our DFT code, r²SCAN single point, 2 runs (74 atoms): 18 s (18 k-points) and 26 s (60 k-points) on 16 vCPUs.", "Our DFT code, r²SCAN single point with band energies, 4 runs (74 atoms): from 20 s (18 k-points, bands at 15 k-points) to 56 s (18 k-points, bands at 70 k-points) on 16 vCPUs (Intel Xeon), summing to 2.3 min.", "Our DFT code, HSE06 single point with band energies (74 atoms, 12 k-points, bands at 3 k-points): 5.6 min on 32 vCPUs (Intel Xeon).", "Our DFT code, r²SCAN DFPT Γ-point phonons, permittivity and Born charges with their ground state (74 atoms, 24 k-points, further k-points of its own for the field's response): 7.0 min on 16 vCPUs (Intel Xeon).", "pydefect, finite-size charge corrections, 12 runs: 2 to 3 s each on 4 vCPUs (Intel Xeon), summing to 25 s.", "Its runs, timed or not, include those on the perfect crystal, and the semilocal search for the defect's structures."]}}